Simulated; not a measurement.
{"material": "amorphous Si₆₅Al₃₅ oxide", "family": "silicate glasses and oxynitrides", "design": {"base": "Al", "second": "Si", "second_percent": 65, "third": null, "third_percent": 0, "fourth": null, "fourth_percent": 0, "nitrogen": 0}, "nominal_atomic_percent": {"Al": 12.39, "O": 64.6, "Si": 23.01}, "method": "The learned potential PET-MAD-S 1.6 cooled 6 melts of about 98 atoms (starting temperature 3900 to 4500 K) at 87 to 98 K/ps, with its pressure corrected to DFT's, to 45% of their starting temperature, and then to 300 K in a few ps. r²SCAN+rVV10 then relaxed each glass's atoms and volume at 0 K. Springs kept the hot anions from pairing. So fast a quench leaves more disorder than a real glass has, and the composition may really crystallise or unmix. VASP then calculated the cells in r²SCAN+rVV10 at one k-point, without spin. A cell counts as relaxed if no force is over 0.15 eV/Å. A learned potential proposes how the ions follow a strain or a field, and directions in which it slides are pinned. That can leave one cell's modulus a fifth too high. The moduli are Voigt's averages, an upper bound. Neighbours are counted within 1.32 times the cation's usual distance to its three nearest anions, and their means are over the cations. The mean bond length averages each kind of bond's median. The formation energy is from the elements' crystals and molecules, whose runs had their own cutoff and k-meshes, with no correction. The electrons' responses are plain r²SCAN's. The spectrum is of independent electrons on a finer mesh, with the empty bands raised by HSE06's shift. Tauc's line is fitted where α is 30,000 to 200,000 per cm, and no gap is given where it ends well below the cells' lowest transitions. The index is at 633 nm, from ε∞ in a finite field, with that spectrum's dispersion.", "check_against_measurements": {"summary": "Against measurements on dense films and bulk glasses of oxides and oxynitrides, this method's mean error, and its root-mean-square error in a change, were: density 1% low and 5% (45 cases); Young's modulus 18% low and 21% (29 cases); index 1% high and 3% (34 cases); dielectric constant κ 3% low and 37% (76 cases); Tauc gap 13% low and 23% (31 cases, and 1 with no value). Over amorphous materials of all sorts, they were 1% high and 2% for 50 bond lengths, and 1% high and 13% for 53 coordination numbers. No formation energy or thermal conductivity was compared.", "properties": {"density": {"bar": "met", "least_change_taken_as_resolved": "12%"}, "Young's modulus": {"bar": "missed, with an error in a change of 21% (23% among films), against a bar of 11% and 64% for predicting no change", "least_change_taken_as_resolved": "26%"}, "refractive index": {"bar": "missed, with an error in a change of 4.1% among films, against a bar of 3.5% and 19% for predicting no change", "least_change_taken_as_resolved": "7%"}, "dielectric constant κ": {"bar": "missed, with an error in a change of 37% (45% among films), against a bar of 15% and 90% for predicting no change", "least_change_taken_as_resolved": "57%"}, "Tauc gap": {"bar": "missed, with an error in a change of 23%, against a bar of 9% and 39% for predicting no change", "least_change_taken_as_resolved": "26%"}, "mean bond length": {"bar": "missed, with an error in a change of 2.7% among films, against a bar of 2% and 22% for predicting no change", "least_change_taken_as_resolved": "4%"}, "mean coordination number": {"bar": "missed, with an error in a change of 13% (15% among films), against a bar of 10% and 69% for predicting no change", "least_change_taken_as_resolved": "17%"}}}, "density_g_per_cm3": {"mean": 2.412, "standard_error": 0.027, "cells": 6}, "youngs_modulus_gpa": {"mean": 83.559, "standard_error": 2.691, "cells": 6}, "refractive_index": {"mean": 1.509, "standard_error": 0.006, "cells": 4}, "static_dielectric_constant": {"mean": 4.575, "standard_error": 0.089, "cells": 4}, "tauc_gap_ev": {"mean": 6.469, "standard_error": 0.066, "cells": 4}, "mean_coordination": {"mean": 4.068, "standard_error": 0.03, "cells": 6}, "mean_bond_length_angstrom": {"mean": 1.678, "standard_error": 0.006, "cells": 6}, "formation_energy_ev_per_atom": {"mean": -3.001, "standard_error": 0.005, "cells": 6}, "reuss_lower_bound_on_youngs_modulus_gpa": 76.658, "neighbours": {"Al": {"O": {"number": 4.194, "median_distance_angstrom": 1.785}}, "O": {"Al": {"number": 0.799, "median_distance_angstrom": 1.785}, "Si": {"number": 1.429, "median_distance_angstrom": 1.619}}, "Si": {"O": {"number": 4.0, "median_distance_angstrom": 1.619}}}, "spectrum": {"note": "Near and below the gap it includes the defect states that so fast a quench leaves.", "photon_energy_ev": [5.5, 6.0, 6.5, 7.0, 7.5, 8.0, 8.5, 9.0, 9.5], "epsilon_2": [0.001, 0.005, 0.021, 0.069, 0.135, 0.257, 0.412, 0.56, 0.756]}, "notes_on_the_results": {"remarks": ["HSE06's highest filled and lowest empty levels at Γ, which may be a defect's, lie 5.59, 5.46, 6.25, 5.63 eV apart in the cells. It puts the six levels on each side of the gap 1.14 eV further apart, on average, than r²SCAN does.", "Tauc's line is fitted to the cells' mean r²SCAN spectrum of independent electrons, raised by that much, where α is 30,000 to 200,000 cm⁻¹. α first reaches 10,000 cm⁻¹ at 6.85 eV and 100,000 cm⁻¹ at 8.50 eV.", "The cells' own indices are 1.502, 1.494, 1.521, 1.519, and those cells' mean density is 2.386 g/cm³."]}, "run_times": ["melt and quench on the learned potential PET-MAD-S 1.6, 3 runs (99 atoms): 3,892 to 4,091 s each on 4 vCPUs (AMD EPYC, Intel Xeon).", "r²SCAN+rVV10 relaxation in VASP, 6 runs (96 to 99 atoms): 202 to 366 s each on 16 vCPUs (AMD EPYC, Intel Xeon).", "r²SCAN response to a field in VASP, 4 runs (96 to 99 atoms): 764 to 1,531 s each on 16 vCPUs (AMD EPYC, Intel Xeon).", "r²SCAN+rVV10 force constants in VASP, 4 runs (96 to 99 atoms): 385 to 668 s each on 16 vCPUs (AMD EPYC, Intel Xeon).", "r²SCAN+rVV10 elastic constants in VASP, 6 runs (96 to 99 atoms): 527 to 1,109 s each on 16 vCPUs (AMD EPYC, Intel Xeon).", "HSE06 levels in VASP, 4 runs (96 to 99 atoms): 106 to 147 s each on 16 vCPUs (AMD EPYC, Intel Xeon).", "r²SCAN optical spectrum in VASP, 4 runs (96 to 99 atoms): 313 to 593 s each on 16 vCPUs (AMD EPYC, Intel Xeon).", "r²SCAN response to a field in VASP (again, by damped steps, as the Born charges had missed their sum rule) (99 atoms): 1,891 s on 16 vCPUs (AMD EPYC).", "melt and quench on the learned potential PET-MAD-S 1.6 (with VASP's single points, to correct its pressure), 3 runs (96 atoms): 5,797 to 6,787 s each on 4 vCPUs (AMD EPYC)."]}